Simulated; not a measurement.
{"material": "amorphous Ga₀.₇Al₀.₃O₀.₉₁N₀.₃₉ on 4H-SiC", "family": "amorphous insulators on GaN and silicon carbide", "design": {"channel": "4H-SiC", "host": "Ga", "guest": "Al", "share": 0.3, "nitrogen": 0.3}, "what": "one periodic stack of amorphous Ga₀.₇Al₀.₃O₀.₉₁N₀.₃₉ and 4H-SiC(0001), with two interfaces", "formula": "Al16Ga38C120H24N24O57Si120", "method": "Quenched from the melt with the learned potential PET-MAD, and partly relaxed in r²SCAN with the channel's inner planes held. The barriers use this stack's line-up, HSE06 edges for the channel, and dielectric-dependent PBE0 edges for the vibrating glass. The channel is two mirrored halves, whose backs are capped with hydrogen and face each other across a gap.", "check_against_measurements": {"summary": "Barriers for holes were compared with 18 photoemission values from three groups, mostly of simple oxides on GaN. A change of insulator within one group's values was 0.63 eV off, against 1.03 eV for predicting no change, but among the metal oxides alone it was hardly better than predicting no change. Barriers for electrons failed the same check (1.6 eV off, no better than no change), and oxynitrides, the interface's own dipole and the other properties are unchecked.", "properties": {"barrier for holes": {"bar": "missed, with an error in a change of 0.63 eV, where 0.5 was allowed and predicting no change gives 1.03", "least_change_taken_as_resolved": "0.65 eV"}}, "failed": {"barrier for electrons": "an error in a change of 1.63 eV, against a bar of 0.50 and 1.60 for predicting no change"}}, "known_limit": "Against 12 measured cases on GaN and SiC, ten of this method's conduction edges were within about 0.8 eV, as often high as low. MgO's was about 3 eV too low, and that of an oxide of Al and Ti 1.5 eV too high. So a change in the barrier for electrons between insulators was no better than predicting none.", "caveats": ["By our own rule, a cell is partly crystallised if its cations' strongest Bragg peak is over half a perfect crystal's. Glassy ones have 0.15 to 0.4 of it, and some lie between.", "The hybrid's gaps of these glasses can miss those of real films by about 2 eV either way. Silica's is 9.9 eV against a measured 8.9 (Afanas'ev and Stesmans, 2000), and MgO's barriers on GaN are 2.3 eV for holes and 0.1 for electrons, against a measured 1.2 and 2.8 (Supardan and colleagues, 2019)."], "quench_ps": 14.1, "partly_crystallised": false, "strongest_bragg_peak_of_the_cations": 0.213, "barriers_ev": {"electrons": -0.695, "holes": 1.588}, "r2scan_gap_at_one_k_point_ev": 2.182, "largest_force_left_ev_angstrom": 0.112, "structure_from_learned_potential": {"lattice_angstrom": [[9.228, 5.328, 0.0], [-9.228, 5.328, 0.0], [0.0, 0.0, 45.568]], "sites_fractional": [["Si", 0.0018, 0.5043, 0.6033], ["Si", 0.1639, 0.8355, 0.6028], ["Si", 0.9964, 0.9986, 0.6013], ["Si", 0.1721, 0.3398, 0.6014], ["Si", 0.3331, 0.6732, 0.6026], ["Si", 0.33, 0.164, 0.6021], ["Si", 0.4996, 0.5087, 0.5992], ["Si", 0.6684, 0.8348, 0.5993], ["Si", 0.5028, 0.0014, 0.6017], ["Si", 0.6628, 0.3355, 0.6039], ["Si", 0.8305, 0.6675, 0.602], ["Si", 0.8351, 0.1695, 0.6006], ["C", 0.1652, 0.6691, 0.5888], ["C", 0.3336, 0.9999, 0.5884], ["C", 0.1664, 0.1686, 0.5883], ["C", 0.3313, 0.5061, 0.5872], ["C", 0.4994, 0.8344, 0.5874], ["C", 0.4971, 0.3346, 0.589], ["C", 0.6694, 0.6693, 0.586], ["C", 0.8334, 0.0036, 0.5864], ["C", 0.6668, 0.1703, 0.5885], ["C", 0.8325, 0.5002, 0.5894], ["C", 0.9978, 0.8326, 0.5879], ["C", 0.0026, 0.338, 0.5885], ["Si", 0.166, 0.6668, 0.5467], ["Si", 0.3332, 0.9997, 0.5466], ["Si", 0.1667, 0.167, 0.5465], ["Si", 0.3324, 0.5012, 0.5459], ["Si", 0.4994, 0.8333, 0.5461], ["Si", 0.4996, 0.333, 0.5467], ["Si", 0.6678, 0.6673, 0.5454], ["Si", 0.8335, 0.0008, 0.5457], ["Si", 0.6665, 0.1674, 0.5466], ["Si", 0.8332, 0.4998, 0.547], ["Si", 0.9994, 0.8329, 0.5464], ["Si", 0.0005, 0.3344, 0.5465], ["C", 0.1667, 0.5, 0.5324], ["C", 0.3333, 0.8333, 0.5324], ["C", 0.1667, 1.0, 0.5324], ["C", 0.3333, 0.3333, 0.5324], ["C", 0.5, 0.6667, 0.5324], ["C", 0.5, 0.1667, 0.5324], ["C", 0.6667, 0.5, 0.5324], ["C", 0.8333, 0.8333, 0.5324], ["C", 0.6667, 1.0, 0.5324], ["C", 0.8333, 0.3333, 0.5324], ["C", 0.0, 0.6667, 0.5324], ["C", 0.0, 0.1667, 0.5324], ["Si", 0.1667, 0.5, 0.4909], ["Si", 0.3333, 0.8333, 0.4909], ["Si", 0.1667, 1.0, 0.4909], ["Si", 0.3333, 0.3333, 0.4909], ["Si", 0.5, 0.6667, 0.4909], ["Si", 0.5, 0.1667, 0.4909], ["Si", 0.6667, 0.5, 0.4909], ["Si", 0.8333, 0.8333, 0.4909], ["Si", 0.6667, 1.0, 0.4909], ["Si", 0.8333, 0.3333, 0.4909], ["Si", 0.0, 0.6667, 0.4909], ["Si", 0.0, 0.1667, 0.4909], ["C", 0.1667, 0.6667, 0.477], ["C", 0.3333, 0.0, 0.477], ["C", 0.1667, 0.1667, 0.477], ["C", 0.3333, 0.5, 0.477], ["C", 0.5, 0.8333, 0.477], ["C", 0.5, 0.3333, 0.477], ["C", 0.6667, 0.6667, 0.477], ["C", 0.8333, 0.0, 0.477], ["C", 0.6667, 0.1667, 0.477], ["C", 0.8333, 0.5, 0.477], ["C", 0.0, 0.8333, 0.477], ["C", 0.0, 0.3333, 0.477], ["Si", 0.1667, 0.6667, 0.4356], ["Si", 0.3333, 0.0, 0.4356], ["Si", 0.1667, 0.1667, 0.4356], ["Si", 0.3333, 0.5, 0.4356], ["Si", 0.5, 0.8333, 0.4356], ["Si", 0.5, 0.3333, 0.4356], ["Si", 0.6667, 0.6667, 0.4356], ["Si", 0.8333, 0.0, 0.4356], ["Si", 0.6667, 0.1667, 0.4356], ["Si", 0.8333, 0.5, 0.4356], ["Si", 0.0, 0.8333, 0.4356], ["Si", 0.0, 0.3333, 0.4356], ["C", 1.0, 0.5, 0.4219], ["C", 0.1667, 0.8333, 0.4219], ["C", 0.0, 0.0, 0.4219], ["C", 0.1667, 0.3333, 0.4219], ["C", 0.3333, 0.6667, 0.4219], ["C", 0.3333, 0.1667, 0.4219], ["C", 0.5, 0.5, 0.4219], ["C", 0.6667, 0.8333, 0.4219], ["C", 0.5, 1.0, 0.4219], ["C", 0.6667, 0.3333, 0.4219], ["C", 0.8333, 0.6667, 0.4219], ["C", 0.8333, 0.1667, 0.4219], ["Si", 1.0, 0.5, 0.3804], ["Si", 0.1667, 0.8333, 0.3804], ["Si", 0.0, 0.0, 0.3804], ["Si", 0.1667, 0.3333, 0.3804], ["Si", 0.3333, 0.6667, 0.3804], ["Si", 0.3333, 0.1667, 0.3804], ["Si", 0.5, 0.5, 0.3804], ["Si", 0.6667, 0.8333, 0.3804], ["Si", 0.5, 1.0, 0.3804], ["Si", 0.6667, 0.3333, 0.3804], ["Si", 0.8333, 0.6667, 0.3804], ["Si", 0.8333, 0.1667, 0.3804], ["C", 0.1667, 0.6667, 0.3665], ["C", 0.3333, 0.0, 0.3665], ["C", 0.1667, 0.1667, 0.3665], ["C", 0.3333, 0.5, 0.3665], ["C", 0.5, 0.8333, 0.3665], ["C", 0.5, 0.3333, 0.3665], ["C", 0.6667, 0.6667, 0.3665], ["C", 0.8333, 0.0, 0.3665], ["C", 0.6667, 0.1667, 0.3665], ["C", 0.8333, 0.5, 0.3665], ["C", 0.0, 0.8333, 0.3665], ["C", 0.0, 0.3333, 0.3665], ["H", 0.1667, 0.6667, 0.343], ["H", 0.3333, 0.0, 0.343], ["H", 0.1667, 0.1667, 0.343], ["H", 0.3333, 0.5, 0.343], ["H", 0.5, 0.8333, 0.343], ["H", 0.5, 0.3333, 0.343], ["H", 0.6667, 0.6667, 0.343], ["H", 0.8333, 0.0, 0.343], ["H", 0.6667, 0.1667, 0.343], ["H", 0.8333, 0.5, 0.343], ["H", 0.0, 0.8333, 0.343], ["H", 0.0, 0.3333, 0.343], ["Si", 0.9991, 0.5047, 0.9987], ["Si", 0.1674, 0.8379, 0.0006], ["Si", 0.0052, 0.0067, 0.9996], ["Si", 0.1658, 0.3354, 0.9991], ["Si", 0.3385, 0.6733, 0.9983], ["Si", 0.3334, 0.1691, 0.9999], ["Si", 0.5018, 0.5039, 0.0001], ["Si", 0.6717, 0.8374, 0.9991], ["Si", 0.4971, 0.0009, 0.0016], ["Si", 0.6683, 0.334, 0.9996], ["Si", 0.8353, 0.6696, 0.0007], ["Si", 0.8362, 0.1719, 0.9985], ["C", 0.1691, 0.6699, 0.0124], ["C", 0.3326, 0.0021, 0.0147], ["C", 0.1678, 0.1707, 0.0142], ["C", 0.3344, 0.5039, 0.0124], ["C", 0.5036, 0.8357, 0.0138], ["C", 0.5011, 0.3366, 0.0132], ["C", 0.6687, 0.6701, 0.0136], ["C", 0.837, 0.0047, 0.0127], ["C", 0.6678, 0.1671, 0.0135], ["C", 0.8348, 0.5036, 0.0143], ["C", 0.0007, 0.8374, 0.0137], ["C", 0.9999, 0.3381, 0.0129], ["Si", 0.1672, 0.6669, 0.0547], ["Si", 0.3331, 0.0003, 0.0556], ["Si", 0.1666, 0.1673, 0.0552], ["Si", 0.3334, 0.5007, 0.0546], ["Si", 0.5007, 0.8334, 0.0551], ["Si", 0.5002, 0.334, 0.0549], ["Si", 0.6669, 0.6672, 0.0552], ["Si", 0.8339, 0.0011, 0.0547], ["Si", 0.6674, 0.1669, 0.055], ["Si", 0.8337, 0.5005, 0.0552], ["Si", 0.0001, 0.8341, 0.0553], ["Si", 0.9995, 0.3341, 0.0547], ["C", 0.1667, 0.5, 0.0689], ["C", 0.3333, 0.8333, 0.0689], ["C", 0.1667, 1.0, 0.0689], ["C", 0.3333, 0.3333, 0.0689], ["C", 0.5, 0.6667, 0.0689], ["C", 0.5, 0.1667, 0.0689], ["C", 0.6667, 0.5, 0.0689], ["C", 0.8333, 0.8333, 0.0689], ["C", 0.6667, 1.0, 0.0689], ["C", 0.8333, 0.3333, 0.0689], ["C", 0.0, 0.6667, 0.0689], ["C", 0.0, 0.1667, 0.0689], ["Si", 0.1667, 0.5, 0.1105], ["Si", 0.3333, 0.8333, 0.1105], ["Si", 0.1667, 1.0, 0.1105], ["Si", 0.3333, 0.3333, 0.1105], ["Si", 0.5, 0.6667, 0.1105], ["Si", 0.5, 0.1667, 0.1105], ["Si", 0.6667, 0.5, 0.1105], ["Si", 0.8333, 0.8333, 0.1105], ["Si", 0.6667, 1.0, 0.1105], ["Si", 0.8333, 0.3333, 0.1105], ["Si", 0.0, 0.6667, 0.1105], ["Si", 0.0, 0.1667, 0.1105], ["C", 0.1667, 0.6667, 0.1244], ["C", 0.3333, 0.0, 0.1244], ["C", 0.1667, 0.1667, 0.1244], ["C", 0.3333, 0.5, 0.1244], ["C", 0.5, 0.8333, 0.1244], ["C", 0.5, 0.3333, 0.1244], ["C", 0.6667, 0.6667, 0.1244], ["C", 0.8333, 0.0, 0.1244], ["C", 0.6667, 0.1667, 0.1244], ["C", 0.8333, 0.5, 0.1244], ["C", 0.0, 0.8333, 0.1244], ["C", 0.0, 0.3333, 0.1244], ["Si", 0.1667, 0.6667, 0.1658], ["Si", 0.3333, 0.0, 0.1658], ["Si", 0.1667, 0.1667, 0.1658], ["Si", 0.3333, 0.5, 0.1658], ["Si", 0.5, 0.8333, 0.1658], ["Si", 0.5, 0.3333, 0.1658], ["Si", 0.6667, 0.6667, 0.1658], ["Si", 0.8333, 0.0, 0.1658], ["Si", 0.6667, 0.1667, 0.1658], ["Si", 0.8333, 0.5, 0.1658], ["Si", 0.0, 0.8333, 0.1658], ["Si", 0.0, 0.3333, 0.1658], ["C", 1.0, 0.5, 0.1795], ["C", 0.1667, 0.8333, 0.1795], ["C", 0.0, 0.0, 0.1795], ["C", 0.1667, 0.3333, 0.1795], ["C", 0.3333, 0.6667, 0.1795], ["C", 0.3333, 0.1667, 0.1795], ["C", 0.5, 0.5, 0.1795], ["C", 0.6667, 0.8333, 0.1795], ["C", 0.5, 1.0, 0.1795], ["C", 0.6667, 0.3333, 0.1795], ["C", 0.8333, 0.6667, 0.1795], ["C", 0.8333, 0.1667, 0.1795], ["Si", 1.0, 0.5, 0.221], ["Si", 0.1667, 0.8333, 0.221], ["Si", 0.0, 0.0, 0.221], ["Si", 0.1667, 0.3333, 0.221], ["Si", 0.3333, 0.6667, 0.221], ["Si", 0.3333, 0.1667, 0.221], ["Si", 0.5, 0.5, 0.221], ["Si", 0.6667, 0.8333, 0.221], ["Si", 0.5, 1.0, 0.221], ["Si", 0.6667, 0.3333, 0.221], ["Si", 0.8333, 0.6667, 0.221], ["Si", 0.8333, 0.1667, 0.221], ["C", 0.1667, 0.6667, 0.2349], ["C", 0.3333, 0.0, 0.2349], ["C", 0.1667, 0.1667, 0.2349], ["C", 0.3333, 0.5, 0.2349], ["C", 0.5, 0.8333, 0.2349], ["C", 0.5, 0.3333, 0.2349], ["C", 0.6667, 0.6667, 0.2349], ["C", 0.8333, 0.0, 0.2349], ["C", 0.6667, 0.1667, 0.2349], ["C", 0.8333, 0.5, 0.2349], ["C", 0.0, 0.8333, 0.2349], ["C", 0.0, 0.3333, 0.2349], ["H", 0.1667, 0.6667, 0.2583], ["H", 0.3333, 0.0, 0.2583], ["H", 0.1667, 0.1667, 0.2583], ["H", 0.3333, 0.5, 0.2583], ["H", 0.5, 0.8333, 0.2583], ["H", 0.5, 0.3333, 0.2583], ["H", 0.6667, 0.6667, 0.2583], ["H", 0.8333, 0.0, 0.2583], ["H", 0.6667, 0.1667, 0.2583], ["H", 0.8333, 0.5, 0.2583], ["H", 0.0, 0.8333, 0.2583], ["H", 0.0, 0.3333, 0.2583], ["Ga", 0.1501, 0.0094, 0.7774], ["Ga", 0.4075, 0.6093, 0.8163], ["Al", 0.0672, 0.1103, 0.8868], ["O", 0.8542, 0.3011, 0.6947], ["N", 0.2159, 0.5241, 0.6947], ["O", 0.6723, 0.8344, 0.6348], ["N", 0.6114, 0.097, 0.7364], ["O", 0.7124, 0.9156, 0.7375], ["O", 0.8633, 0.4109, 0.7462], ["O", 0.3196, 0.1542, 0.965], ["N", 0.8391, 0.1723, 0.9594], ["O", 0.3276, 0.1489, 0.6387], ["N", 0.2324, 0.9079, 0.7522], ["Al", 0.0159, 0.0688, 0.7112], ["Al", 0.3229, 0.5734, 0.7325], ["Al", 0.5925, 0.5701, 0.7549], ["Ga", 0.658, 0.004, 0.9476], ["N", 0.3781, 0.5608, 0.905], ["O", 0.407, 0.7626, 0.7516], ["O", 0.0381, 0.2054, 0.8587], ["Ga", 0.4613, 0.9158, 0.8316], ["N", 0.0545, 0.9214, 0.6933], ["Ga", 0.841, 0.8969, 0.7694], ["Ga", 0.5048, 0.6689, 0.9403], ["Ga", 0.8384, 0.8627, 0.9318], ["O", 0.8378, 0.6704, 0.9638], ["O", 0.5764, 0.8886, 0.8609], ["O", 0.8469, 0.0377, 0.6904], ["Ga", 0.4005, 0.3332, 0.7837], ["O", 0.5548, 0.6242, 0.8447], ["O", 0.5583, 0.4099, 0.9121], ["O", 0.1337, 0.2175, 0.6871], ["O", 0.5164, 0.5194, 0.9631], ["N", 0.6616, 0.3381, 0.6424], ["Al", 0.4185, 0.8488, 0.6626], ["Ga", 0.6692, 0.4915, 0.9461], ["Ga", 0.7159, 0.991, 0.657], ["Ga", 0.2295, 0.9912, 0.6694], ["O", 0.534, 0.9356, 0.9153], ["O", 0.6708, 0.7307, 0.9098], ["O", 0.465, 0.5408, 0.7841], ["Ga", 0.6472, 0.2733, 0.8313], ["N", 0.1683, 0.7041, 0.9149], ["O", 0.0167, 0.0145, 0.9626], ["N", 0.5386, 0.3674, 0.7525], ["O", 0.5151, 0.9952, 0.6381], ["Ga", 0.113, 0.8107, 0.7171], ["O", 0.4764, 0.3037, 0.8182], ["N", 0.4574, 0.4165, 0.6815], ["O", 0.0903, 0.7623, 0.8579], ["O", 0.0024, 0.5032, 0.6407], ["Al", 0.5886, 0.9408, 0.762], ["Ga", 0.0138, 0.4504, 0.7184], ["O", 0.1586, 0.8351, 0.6386], ["N", 0.8437, 0.1755, 0.6393], ["O", 0.9659, 0.2053, 0.7339], ["O", 0.4881, 0.9632, 0.7915], ["O", 0.0015, 0.8362, 0.9204], ["O", 0.667, 0.4269, 0.8561], ["O", 0.5659, 0.8725, 0.6842], ["O", 0.7358, 0.735, 0.6855], ["N", 0.3883, 0.1438, 0.6979], ["Ga", 0.0716, 0.8953, 0.8348], ["O", 0.8163, 0.6652, 0.6387], ["O", 0.16, 0.8421, 0.9643], ["N", 0.9734, 0.8871, 0.8014], ["O", 0.1447, 0.4906, 0.7536], ["O", 0.13, 0.0031, 0.8701], ["Ga", 0.4157, 0.3153, 0.7183], ["Ga", 0.5488, 0.7174, 0.8792], ["Ga", 0.1153, 0.6272, 0.8363], ["Ga", 0.3505, 0.1311, 0.8478], ["O", 0.0384, 0.342, 0.911], ["O", 0.1786, 0.3448, 0.6382], ["Ga", 0.2987, 0.8062, 0.7786], ["Ga", 0.9002, 0.69, 0.7891], ["Ga", 0.1823, 0.5416, 0.9029], ["O", 0.2844, 0.9869, 0.9153], ["O", 0.0703, 0.4845, 0.8643], ["N", 0.9901, 0.9963, 0.6382], ["N", 0.6759, 0.8404, 0.9604], ["Al", 0.2688, 0.3998, 0.6757], ["O", 0.7969, 0.2055, 0.8465], ["O", 0.8389, 0.5332, 0.9175], ["N", 0.7349, 0.2833, 0.795], ["O", 0.3272, 0.6923, 0.6392], ["O", 0.0148, 0.004, 0.7474], ["N", 0.7566, 0.2614, 0.8989], ["O", 0.4944, 0.5386, 0.6333], ["Al", 0.492, 0.4324, 0.8459], ["N", 0.6745, 0.3368, 0.963], ["O", 0.1879, 0.1926, 0.9178], ["Al", 0.9342, 0.2999, 0.8753], ["Ga", 0.12, 0.2969, 0.7595], ["O", 0.5174, 0.6278, 0.726], ["Al", 0.7057, 0.4068, 0.8927], ["Al", 0.9982, 0.6676, 0.9394], ["O", 0.1535, 0.3277, 0.964], ["Ga", 0.6615, 0.2805, 0.7561], ["N", 0.2926, 0.8578, 0.6887], ["Al", 0.7916, 0.135, 0.7176], ["Ga", 0.1559, 0.6374, 0.6716], ["O", 0.2539, 0.0053, 0.8171], ["Ga", 0.0143, 0.1672, 0.6541], ["O", 0.2901, 0.3752, 0.7352], ["Al", 0.183, 0.0264, 0.9423], ["O", 0.3567, 0.6905, 0.9619], ["Ga", 0.818, 0.3272, 0.9403], ["N", 0.7762, 0.6966, 0.7625], ["N", 0.3114, 0.7207, 0.8187], ["O", 0.9895, 0.5143, 0.9624], ["Ga", 0.4874, 0.2648, 0.6643], ["O", 0.0054, 0.3001, 0.7983], ["Ga", 0.3666, 0.3665, 0.907], ["Ga", 0.6223, 0.5755, 0.6625], ["N", 0.0116, 0.6125, 0.8014], ["Ga", 0.9398, 0.4348, 0.7835], ["Ga", 0.1373, 0.2737, 0.8229], ["Ga", 0.8267, 0.3353, 0.6567], ["Al", 0.6392, 0.7919, 0.7083], ["Ga", 0.8068, 0.1584, 0.8075], ["N", 0.1976, 0.2121, 0.7875], ["O", 0.0201, 0.6212, 0.7018], ["Ga", 0.4123, 0.0072, 0.7205], ["Ga", 0.6141, 0.0695, 0.8831], ["O", 0.3678, 0.2879, 0.8697], ["N", 0.5024, 0.0915, 0.8523], ["Ga", 0.9133, 0.8333, 0.6631], ["O", 0.7444, 0.9853, 0.7891], ["O", 0.3083, 0.4297, 0.8332], ["Ga", 0.3387, 0.8594, 0.9355], ["Al", 0.0228, 0.2064, 0.9387], ["O", 0.9163, 0.0466, 0.9116], ["O", 0.4877, 0.9903, 0.9655], ["Al", 0.1372, 0.8459, 0.8938]]}, "structure_after_r2scan": {"lattice_angstrom": [[9.228, 5.328, 0.0], [-9.228, 5.328, 0.0], [0.0, 0.0, 45.568]], "sites_fractional": [["Si", 0.0018, 0.5016, 0.6034], ["Si", 0.1638, 0.8335, 0.6024], ["Si", 0.9955, 0.9952, 0.6012], ["Si", 0.1711, 0.336, 0.6015], ["Si", 0.332, 0.6696, 0.6024], ["Si", 0.3298, 0.1615, 0.602], ["Si", 0.4987, 0.5053, 0.5996], ["Si", 0.6672, 0.8314, 0.5992], ["Si", 0.5017, 0.9981, 0.6018], ["Si", 0.6631, 0.3332, 0.6039], ["Si", 0.8303, 0.6644, 0.6016], ["Si", 0.8339, 0.1659, 0.6007], ["C", 0.1648, 0.6667, 0.5888], ["C", 0.3336, 0.998, 0.5883], ["C", 0.1657, 0.1659, 0.5883], ["C", 0.3307, 0.5029, 0.5874], ["C", 0.4986, 0.8317, 0.5874], ["C", 0.4971, 0.3326, 0.589], ["C", 0.6681, 0.6661, 0.5861], ["C", 0.8325, 0.0005, 0.5864], ["C", 0.6659, 0.1676, 0.5886], ["C", 0.8328, 0.4978, 0.5894], ["C", 0.9975, 0.8303, 0.5877], ["C", 0.002, 0.3352, 0.5887], ["Si", 0.1659, 0.6663, 0.5468], ["Si", 0.3333, 0.9993, 0.5465], ["Si", 0.1665, 0.1665, 0.5465], ["Si", 0.3323, 0.5007, 0.546], ["Si", 0.4992, 0.8328, 0.5461], ["Si", 0.4997, 0.3328, 0.5467], ["Si", 0.6675, 0.6668, 0.5455], ["Si", 0.8333, 0.0002, 0.5457], ["Si", 0.6663, 0.1668, 0.5466], ["Si", 0.8333, 0.4994, 0.547], ["Si", 0.9993, 0.8324, 0.5464], ["Si", 0.0005, 0.3339, 0.5466], ["C", 0.1667, 0.5, 0.5324], ["C", 0.3333, 0.8333, 0.5324], ["C", 0.1667, 1.0, 0.5324], ["C", 0.3333, 0.3333, 0.5324], ["C", 0.5, 0.6667, 0.5324], ["C", 0.5, 0.1667, 0.5324], ["C", 0.6667, 0.5, 0.5324], ["C", 0.8333, 0.8333, 0.5324], ["C", 0.6667, 1.0, 0.5324], ["C", 0.8333, 0.3333, 0.5324], ["C", 0.0, 0.6667, 0.5324], ["C", 0.0, 0.1667, 0.5324], ["Si", 0.1667, 0.5, 0.4909], ["Si", 0.3333, 0.8333, 0.4909], ["Si", 0.1667, 1.0, 0.4909], ["Si", 0.3333, 0.3333, 0.4909], ["Si", 0.5, 0.6667, 0.4909], ["Si", 0.5, 0.1667, 0.4909], ["Si", 0.6667, 0.5, 0.4909], ["Si", 0.8333, 0.8333, 0.4909], ["Si", 0.6667, 1.0, 0.4909], ["Si", 0.8333, 0.3333, 0.4909], ["Si", 0.0, 0.6667, 0.4909], ["Si", 0.0, 0.1667, 0.4909], ["C", 0.1667, 0.6667, 0.477], ["C", 0.3333, 0.0, 0.477], ["C", 0.1667, 0.1667, 0.477], ["C", 0.3333, 0.5, 0.477], ["C", 0.5, 0.8333, 0.477], ["C", 0.5, 0.3333, 0.477], ["C", 0.6667, 0.6667, 0.477], ["C", 0.8333, 0.0, 0.477], ["C", 0.6667, 0.1667, 0.477], ["C", 0.8333, 0.5, 0.477], ["C", 0.0, 0.8333, 0.477], ["C", 0.0, 0.3333, 0.477], ["Si", 0.1667, 0.6667, 0.4356], ["Si", 0.3333, 0.0, 0.4356], ["Si", 0.1667, 0.1667, 0.4356], ["Si", 0.3333, 0.5, 0.4356], ["Si", 0.5, 0.8333, 0.4356], ["Si", 0.5, 0.3333, 0.4356], ["Si", 0.6667, 0.6667, 0.4356], ["Si", 0.8333, 0.0, 0.4356], ["Si", 0.6667, 0.1667, 0.4356], ["Si", 0.8333, 0.5, 0.4356], ["Si", 0.0, 0.8333, 0.4356], ["Si", 0.0, 0.3333, 0.4356], ["C", 1.0, 0.5, 0.4219], ["C", 0.1667, 0.8333, 0.4219], ["C", 0.0, 0.0, 0.4219], ["C", 0.1667, 0.3333, 0.4219], ["C", 0.3333, 0.6667, 0.4219], ["C", 0.3333, 0.1667, 0.4219], ["C", 0.5, 0.5, 0.4219], ["C", 0.6667, 0.8333, 0.4219], ["C", 0.5, 1.0, 0.4219], ["C", 0.6667, 0.3333, 0.4219], ["C", 0.8333, 0.6667, 0.4219], ["C", 0.8333, 0.1667, 0.4219], ["Si", 1.0, 0.5, 0.3804], ["Si", 0.1667, 0.8333, 0.3804], ["Si", 0.0, 0.0, 0.3804], ["Si", 0.1667, 0.3333, 0.3804], ["Si", 0.3333, 0.6667, 0.3804], ["Si", 0.3333, 0.1667, 0.3804], ["Si", 0.5, 0.5, 0.3804], ["Si", 0.6667, 0.8333, 0.3804], ["Si", 0.5, 1.0, 0.3804], ["Si", 0.6667, 0.3333, 0.3804], ["Si", 0.8333, 0.6667, 0.3804], ["Si", 0.8333, 0.1667, 0.3804], ["C", 0.1667, 0.6667, 0.3665], ["C", 0.3333, 0.0, 0.3665], ["C", 0.1667, 0.1667, 0.3665], ["C", 0.3333, 0.5, 0.3665], ["C", 0.5, 0.8333, 0.3665], ["C", 0.5, 0.3333, 0.3665], ["C", 0.6667, 0.6667, 0.3665], ["C", 0.8333, 0.0, 0.3665], ["C", 0.6667, 0.1667, 0.3665], ["C", 0.8333, 0.5, 0.3665], ["C", 0.0, 0.8333, 0.3665], ["C", 0.0, 0.3333, 0.3665], ["H", 0.1667, 0.6667, 0.343], ["H", 0.3333, 0.0, 0.343], ["H", 0.1667, 0.1667, 0.343], ["H", 0.3333, 0.5, 0.343], ["H", 0.5, 0.8333, 0.343], ["H", 0.5, 0.3333, 0.343], ["H", 0.6667, 0.6667, 0.343], ["H", 0.8333, 0.0, 0.343], ["H", 0.6667, 0.1667, 0.343], ["H", 0.8333, 0.5, 0.343], ["H", 0.0, 0.8333, 0.343], ["H", 0.0, 0.3333, 0.343], ["Si", 0.9986, 0.5017, 0.9989], ["Si", 0.167, 0.8349, 0.0007], ["Si", 0.0044, 0.0034, 0.9997], ["Si", 0.1649, 0.3321, 0.999], ["Si", 0.3377, 0.6702, 0.9985], ["Si", 0.3325, 0.1659, 0.9998], ["Si", 0.5009, 0.5004, 0.0002], ["Si", 0.6705, 0.8337, 0.9993], ["Si", 0.4965, 0.9982, 0.0015], ["Si", 0.6676, 0.3311, 0.9996], ["Si", 0.8344, 0.6665, 0.0006], ["Si", 0.8352, 0.1681, 0.9988], ["C", 0.1686, 0.6674, 0.0124], ["C", 0.3323, 0.9997, 0.0145], ["C", 0.1675, 0.1682, 0.0141], ["C", 0.3335, 0.5009, 0.0122], ["C", 0.5028, 0.8333, 0.0138], ["C", 0.5002, 0.3335, 0.0131], ["C", 0.6679, 0.667, 0.0136], ["C", 0.8364, 0.0015, 0.0127], ["C", 0.6671, 0.1644, 0.0135], ["C", 0.8341, 0.5009, 0.0142], ["C", 0.0001, 0.8345, 0.0135], ["C", 0.9995, 0.3355, 0.0129], ["Si", 0.1671, 0.6665, 0.0547], ["Si", 0.3329, 0.9998, 0.0555], ["Si", 0.1666, 0.1669, 0.0551], ["Si", 0.3332, 0.5, 0.0546], ["Si", 0.5006, 0.8329, 0.0551], ["Si", 0.4999, 0.3333, 0.0549], ["Si", 0.6669, 0.6667, 0.0552], ["Si", 0.8339, 0.0005, 0.0548], ["Si", 0.6671, 0.1663, 0.055], ["Si", 0.8335, 0.5001, 0.0552], ["Si", 0.9999, 0.8336, 0.0552], ["Si", 0.9993, 0.3335, 0.0547], ["C", 0.1667, 0.5, 0.0689], ["C", 0.3333, 0.8333, 0.0689], ["C", 0.1667, 1.0, 0.0689], ["C", 0.3333, 0.3333, 0.0689], ["C", 0.5, 0.6667, 0.0689], ["C", 0.5, 0.1667, 0.0689], ["C", 0.6667, 0.5, 0.0689], ["C", 0.8333, 0.8333, 0.0689], ["C", 0.6667, 1.0, 0.0689], ["C", 0.8333, 0.3333, 0.0689], ["C", 0.0, 0.6667, 0.0689], ["C", 0.0, 0.1667, 0.0689], ["Si", 0.1667, 0.5, 0.1105], ["Si", 0.3333, 0.8333, 0.1105], ["Si", 0.1667, 1.0, 0.1105], ["Si", 0.3333, 0.3333, 0.1105], ["Si", 0.5, 0.6667, 0.1105], ["Si", 0.5, 0.1667, 0.1105], ["Si", 0.6667, 0.5, 0.1105], ["Si", 0.8333, 0.8333, 0.1105], ["Si", 0.6667, 1.0, 0.1105], ["Si", 0.8333, 0.3333, 0.1105], ["Si", 0.0, 0.6667, 0.1105], ["Si", 0.0, 0.1667, 0.1105], ["C", 0.1667, 0.6667, 0.1244], ["C", 0.3333, 0.0, 0.1244], ["C", 0.1667, 0.1667, 0.1244], ["C", 0.3333, 0.5, 0.1244], ["C", 0.5, 0.8333, 0.1244], ["C", 0.5, 0.3333, 0.1244], ["C", 0.6667, 0.6667, 0.1244], ["C", 0.8333, 0.0, 0.1244], ["C", 0.6667, 0.1667, 0.1244], ["C", 0.8333, 0.5, 0.1244], ["C", 0.0, 0.8333, 0.1244], ["C", 0.0, 0.3333, 0.1244], ["Si", 0.1667, 0.6667, 0.1658], ["Si", 0.3333, 0.0, 0.1658], ["Si", 0.1667, 0.1667, 0.1658], ["Si", 0.3333, 0.5, 0.1658], ["Si", 0.5, 0.8333, 0.1658], ["Si", 0.5, 0.3333, 0.1658], ["Si", 0.6667, 0.6667, 0.1658], ["Si", 0.8333, 0.0, 0.1658], ["Si", 0.6667, 0.1667, 0.1658], ["Si", 0.8333, 0.5, 0.1658], ["Si", 0.0, 0.8333, 0.1658], ["Si", 0.0, 0.3333, 0.1658], ["C", 1.0, 0.5, 0.1795], ["C", 0.1667, 0.8333, 0.1795], ["C", 0.0, 0.0, 0.1795], ["C", 0.1667, 0.3333, 0.1795], ["C", 0.3333, 0.6667, 0.1795], ["C", 0.3333, 0.1667, 0.1795], ["C", 0.5, 0.5, 0.1795], ["C", 0.6667, 0.8333, 0.1795], ["C", 0.5, 1.0, 0.1795], ["C", 0.6667, 0.3333, 0.1795], ["C", 0.8333, 0.6667, 0.1795], ["C", 0.8333, 0.1667, 0.1795], ["Si", 1.0, 0.5, 0.221], ["Si", 0.1667, 0.8333, 0.221], ["Si", 0.0, 0.0, 0.221], ["Si", 0.1667, 0.3333, 0.221], ["Si", 0.3333, 0.6667, 0.221], ["Si", 0.3333, 0.1667, 0.221], ["Si", 0.5, 0.5, 0.221], ["Si", 0.6667, 0.8333, 0.221], ["Si", 0.5, 1.0, 0.221], ["Si", 0.6667, 0.3333, 0.221], ["Si", 0.8333, 0.6667, 0.221], ["Si", 0.8333, 0.1667, 0.221], ["C", 0.1667, 0.6667, 0.2349], ["C", 0.3333, 0.0, 0.2349], ["C", 0.1667, 0.1667, 0.2349], ["C", 0.3333, 0.5, 0.2349], ["C", 0.5, 0.8333, 0.2349], ["C", 0.5, 0.3333, 0.2349], ["C", 0.6667, 0.6667, 0.2349], ["C", 0.8333, 0.0, 0.2349], ["C", 0.6667, 0.1667, 0.2349], ["C", 0.8333, 0.5, 0.2349], ["C", 0.0, 0.8333, 0.2349], ["C", 0.0, 0.3333, 0.2349], ["H", 0.1667, 0.6667, 0.2583], ["H", 0.3333, 0.0, 0.2583], ["H", 0.1667, 0.1667, 0.2583], ["H", 0.3333, 0.5, 0.2583], ["H", 0.5, 0.8333, 0.2583], ["H", 0.5, 0.3333, 0.2583], ["H", 0.6667, 0.6667, 0.2583], ["H", 0.8333, 0.0, 0.2583], ["H", 0.6667, 0.1667, 0.2583], ["H", 0.8333, 0.5, 0.2583], ["H", 0.0, 0.8333, 0.2583], ["H", 0.0, 0.3333, 0.2583], ["Ga", 0.1463, 0.9926, 0.7774], ["Ga", 0.402, 0.5924, 0.8163], ["Al", 0.0623, 0.0969, 0.8873], ["O", 0.8527, 0.2922, 0.6949], ["N", 0.2175, 0.5094, 0.6951], ["O", 0.672, 0.83, 0.6346], ["N", 0.6093, 0.0794, 0.7363], ["O", 0.7099, 0.897, 0.7374], ["O", 0.8617, 0.385, 0.7477], ["O", 0.3183, 0.1488, 0.9649], ["N", 0.8369, 0.1647, 0.9595], ["O", 0.3276, 0.145, 0.6385], ["N", 0.2303, 0.8925, 0.7522], ["Al", 0.0138, 0.0555, 0.7109], ["Al", 0.3228, 0.5548, 0.7328], ["Al", 0.5895, 0.5515, 0.755], ["Ga", 0.6557, 0.9968, 0.9477], ["N", 0.3734, 0.549, 0.9055], ["O", 0.4068, 0.7472, 0.7514], ["O", 0.0338, 0.1911, 0.859], ["Ga", 0.4537, 0.8984, 0.8319], ["N", 0.0531, 0.9092, 0.693], ["Ga", 0.8373, 0.8782, 0.7688], ["Ga", 0.5029, 0.6616, 0.9406], ["Ga", 0.8348, 0.852, 0.9324], ["O", 0.836, 0.6658, 0.9635], ["O", 0.5664, 0.8691, 0.8611], ["O", 0.8464, 0.0292, 0.69], ["Ga", 0.3963, 0.3158, 0.7838], ["O", 0.5483, 0.607, 0.8451], ["O", 0.5545, 0.3996, 0.9121], ["O", 0.1341, 0.2049, 0.6869], ["O", 0.5155, 0.5141, 0.9632], ["N", 0.6636, 0.3365, 0.6426], ["Al", 0.4179, 0.8405, 0.6623], ["Ga", 0.6669, 0.4852, 0.946], ["Ga", 0.7141, 0.9843, 0.6571], ["Ga", 0.2278, 0.9796, 0.6691], ["O", 0.5317, 0.9249, 0.9154], ["O", 0.6672, 0.7189, 0.91], ["O", 0.4619, 0.5242, 0.7842], ["Ga", 0.636, 0.2535, 0.8318], ["N", 0.1656, 0.6939, 0.9151], ["O", 0.015, 0.0092, 0.9625], ["N", 0.5351, 0.3479, 0.7528], ["O", 0.5137, 0.9897, 0.6383], ["Ga", 0.1102, 0.7974, 0.7168], ["O", 0.4706, 0.2874, 0.8186], ["N", 0.4584, 0.4025, 0.6818], ["O", 0.0887, 0.7497, 0.8582], ["O", 0.003, 0.4979, 0.641], ["Al", 0.5873, 0.9237, 0.762], ["Ga", 0.0151, 0.4354, 0.7196], ["O", 0.1606, 0.8341, 0.6381], ["N", 0.8421, 0.1694, 0.6395], ["O", 0.9654, 0.1903, 0.7336], ["O", 0.4867, 0.9461, 0.7917], ["O", 0.9994, 0.8274, 0.9203], ["O", 0.6615, 0.4102, 0.8563], ["O", 0.5636, 0.8611, 0.6843], ["O", 0.7335, 0.7224, 0.6853], ["N", 0.3889, 0.1277, 0.6973], ["Ga", 0.0675, 0.8808, 0.8349], ["O", 0.8173, 0.6592, 0.6383], ["O", 0.1596, 0.8377, 0.9641], ["N", 0.9703, 0.8694, 0.8011], ["O", 0.1488, 0.4751, 0.754], ["O", 0.1261, 0.991, 0.87], ["Ga", 0.4142, 0.2976, 0.7182], ["Ga", 0.5423, 0.7007, 0.8796], ["Ga", 0.1101, 0.6121, 0.8365], ["Ga", 0.3418, 0.1137, 0.8492], ["O", 0.0338, 0.3293, 0.9112], ["O", 0.1767, 0.3372, 0.6384], ["Ga", 0.2979, 0.7906, 0.7783], ["Ga", 0.8976, 0.6728, 0.7892], ["Ga", 0.1771, 0.5291, 0.9034], ["O", 0.2824, 0.977, 0.9152], ["O", 0.064, 0.4699, 0.8645], ["N", 0.9891, 0.9904, 0.6383], ["N", 0.6742, 0.8344, 0.9604], ["Al", 0.2707, 0.3867, 0.6755], ["O", 0.7894, 0.1831, 0.8477], ["O", 0.836, 0.5242, 0.9174], ["N", 0.7252, 0.2596, 0.7961], ["O", 0.3258, 0.6853, 0.6391], ["O", 0.0117, 0.9872, 0.7469], ["N", 0.7517, 0.2491, 0.8995], ["O", 0.4944, 0.5311, 0.634], ["Al", 0.4869, 0.416, 0.8462], ["N", 0.6722, 0.3308, 0.9629], ["O", 0.1837, 0.1809, 0.9179], ["Al", 0.9284, 0.2855, 0.8759], ["Ga", 0.118, 0.2797, 0.7597], ["O", 0.5157, 0.6107, 0.7261], ["Al", 0.7019, 0.3949, 0.8931], ["Al", 0.9952, 0.6595, 0.9395], ["O", 0.1507, 0.3209, 0.9639], ["Ga", 0.6567, 0.2601, 0.7569], ["N", 0.2881, 0.8414, 0.6885], ["Al", 0.7915, 0.1258, 0.7174], ["Ga", 0.1574, 0.6224, 0.6725], ["O", 0.2501, 0.9902, 0.8175], ["Ga", 0.0124, 0.16, 0.6543], ["O", 0.2889, 0.3562, 0.7355], ["Al", 0.1826, 0.0183, 0.9425], ["O", 0.3558, 0.6859, 0.962], ["Ga", 0.8154, 0.3187, 0.9408], ["N", 0.7741, 0.6774, 0.7623], ["N", 0.3048, 0.7036, 0.8183], ["O", 0.9881, 0.5094, 0.9625], ["Ga", 0.4868, 0.2522, 0.6639], ["O", 0.9964, 0.2786, 0.7989], ["Ga", 0.3622, 0.3552, 0.9074], ["Ga", 0.624, 0.5602, 0.6623], ["N", 0.0019, 0.5904, 0.8022], ["Ga", 0.9272, 0.41, 0.7859], ["Ga", 0.1309, 0.2558, 0.8232], ["Ga", 0.8277, 0.3301, 0.6568], ["Al", 0.6339, 0.7752, 0.708], ["Ga", 0.7981, 0.1353, 0.8089], ["N", 0.1929, 0.1946, 0.7878], ["O", 0.0212, 0.6054, 0.7032], ["Ga", 0.4102, 0.9898, 0.7203], ["Ga", 0.6099, 0.0568, 0.8833], ["O", 0.3635, 0.2744, 0.8703], ["N", 0.494, 0.0737, 0.8528], ["Ga", 0.9113, 0.8259, 0.6627], ["O", 0.7407, 0.9663, 0.789], ["O", 0.3018, 0.4127, 0.8328], ["Ga", 0.3358, 0.8496, 0.9359], ["Al", 0.0191, 0.1947, 0.9394], ["O", 0.9115, 0.035, 0.9119], ["O", 0.4873, 0.9859, 0.9653], ["Al", 0.1351, 0.8347, 0.894]]}, "definitions": "The barrier for holes is the channel's valence edge less the insulator's, and that for electrons is the insulator's conduction edge less the channel's. By our own rule, the glass's valence edge passes over one filled level for every 20 anions, which in oxides usually puts it 0.2 to 0.7 eV under the highest, and with nitrogen can put it further. Its conduction edge passes over up to as many empty levels that are spread over fewer than ten atoms.", "run_times": ["r²SCAN and HSE06 on the channel's crystal (8 atoms): 8 s on 16 vCPUs (Intel Xeon).", "melt, quench and vibrations of the glass with PET-MAD, 6 runs (129 atoms): 3,050 to 4,004 s each on 4 vCPUs (AMD EPYC).", "r²SCAN relaxation of the glass in the DFT code, 6 runs (129 atoms): 147 to 541 s each on 16 vCPUs (AMD EPYC, Intel Xeon).", "levels of the glass in the DFT code, once with HSE06 and twice with dielectric-dependent PBE0, 6 runs (129 atoms): 323 to 1,130 s each on 16 vCPUs (AMD EPYC, Intel Xeon).", "melt and quench of the insulator on the channel with PET-MAD, 10 runs (303 atoms): 1,289 to 2,778 s each on 16 vCPUs (AMD EPYC).", "r²SCAN relaxation of the stack in the DFT code, 10 runs (399 atoms): 209 to 586 s each on 16 vCPUs (Intel Xeon)."]}